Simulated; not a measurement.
{"formula": "CdZn4Se5", "space_group": "I-4m2", "property": "doping limits", "method": {"name": "r²SCAN supercells of the charged native defects, at one k-point, corrected for their size, and set against HSE06's band edges", "program": "VASP 6.6.1, with our DFT code for the band edges and the permittivity, and pydefect 0.10.1 for the correction", "known_error": "Where two crystals' limits differed by 0.75 eV or more, the one with the lower value had reached the higher measured carrier density in 26 of 26 p-type pairs, mostly against three oxides, and 36 of 47 n-type ones, and in wide gaps the limits can be too hopeful by 0.7 eV or more."}, "notes": ["The limits are from vacancies of Cd, Zn and Se; interstitial Cd, Zn and Se; the antisites Se on Cd, Se on Zn, Cd on Se and Zn on Se. Net charges are in brackets, with any spin. With its electrons paired, each is taken at its usual charges, or, if it has none, at growing charges of both signs, up to one that is too great for it, and beyond 4 only as far as its ions' full charges lead. Unpaired electrons are tried where one of those states has a level for them. A listed state needn't be the defect's stable one anywhere in the gap, and at a high charge may include carriers that the host traps beside it. The supercell has 90 atoms, and its images lie 12.2 Å apart. There, at one mean-value k-point, away from Γ, VASP relaxed 88 defect structures with PBEsol, and then, with r²SCAN, each defect's best at each charge that it held. A relaxation stops, often at its first step in the second functional, once it is predicted to gain under 4 meV more in the first or 8 meV in the second, and that gain is counted. One that runs out of steps may have up to 50 meV left. The size correction (after Kumagai and Oba) uses a static permittivity of 9.6 to 9.8 by axis.", "A limit is the Fermi level at which the first of these native defects costs nothing, and says nothing of whether a dopant dissolves or is shallow.", "The remaining notes are on the crystal's structure and ground state.", "The gap in r²SCAN is typically 20 to 30% too narrow, by our tests."], "caution": "Some of these results are doubtful; see the notes after them.", "values": {"host_band_gap_eV": 2.11, "p_type_limit_above_valence_band_eV": -0.4, "n_type_limit_below_conduction_band_eV": -0.23, "growth_for_these_limits": "the best for each doping"}, "structure": {"cell": {"a": 4.057, "c": 28.986}, "sites": [["Cd", "2a", 0, 0, 0], ["Zn", "4e", 0, 0, 0.2019], ["Zn", "4e", 0, 0, 0.3944], ["Se", "2c", 0, 0.5, 0.25], ["Se", "4f", 0, 0.5, 0.0578], ["Se", "4f", 0, 0.5, 0.6537]], "relaxed_in": "r²SCAN", "starting_structure": "a calculated one from the Materials Project"}, "ground_state": {"method": "r²SCAN", "program": "our DFT code", "energy_above_hull_meV_per_atom": 9, "magnetic_order": "none"}, "notes_on_the_results": {"notes": ["Aligned by the mean electrostatic potential, HSE06's valence-band top lies 0.32 eV below r²SCAN's, and its conduction-band bottom 0.21 eV above r²SCAN's, whose gap is 1.59 eV with the supercell's settings. The chemical potentials are bounded by the crystal's competing phases, calculated in our DFT code with r²SCAN at 0 K. Any lower form of its own formula is ignored. These energies put the crystal 9 meV per atom above its competing phases of other formulas, which is within the functional's error, so it is taken as level with them, which narrows the chemical potentials' range or fixes them.", "p-type limit: −0.40 eV, counted from the valence-band top into the gap, and so inside the band. Only with the Fermi level there would interstitial Zn (2+) cost nothing. This is with chemical potentials, counted from the elements at 0 K, of −1.53 eV for Cd, −1.70 eV for Zn and 0.00 eV for Se, in equilibrium with elemental Se, solid CdSe from the Materials Project and solid ZnSe from the Materials Project.", "In that growth, with the Fermi level at the valence-band top, the formation energies, in the order in which the donors would pin it, are 0.79 eV for interstitial Zn (2+), 0.84 eV for Se on Cd (2+), 0.88 eV for Se on Zn (2+), 1.11 eV for interstitial Cd (2+), 1.15 eV for the Se vacancy (2+), 3.65 eV for Zn on Se (4+), 0.93 eV for Se on Cd (+, spin 1/2), 1.09 eV for Se on Zn (+, spin 1/2), 3.73 eV for Zn on Se (3+, spin 1/2), 2.76 eV for Cd on Se (2+), 3.43 eV for Zn on Se (2+), 2.74 eV for interstitial Cd (+, spin 1/2), 4.02 eV for Cd on Se (+, spin 1/2) and 4.43 eV for Zn on Se (+, spin 1/2). Where a defect costs more at a greater charge, by these energies it never takes that charge with the Fermi level in the gap. Interstitial Zn (2+) has 4 Se at 2.44 to 2.49 Å.", "n-type limit: −0.23 eV, counted from the conduction-band bottom into the gap, and so inside the band. Only with the Fermi level there would the Cd vacancy (2−) cost nothing. By HSE06's edges that is too near the edge to tell whether n-type doping is hindered. This is with chemical potentials, counted from the elements at 0 K, of 0.00 eV for Cd, −0.17 eV for Zn and −1.53 eV for Se, in equilibrium with elemental Cd, solid CdSe from the Materials Project and solid ZnSe from the Materials Project.", "In that growth, with the Fermi level at the conduction-band bottom, the formation energies, in the order in which the acceptors would pin it, are 0.47 eV for the Cd vacancy (2−), 0.63 eV for the Zn vacancy (2−), 1.67 eV for the Se vacancy (2−), 2.87 eV for Zn on Se (2−), 3.22 eV for Cd on Se (2−), 6.98 eV for Zn on Se (4−), 1.76 eV for the Se vacancy (−, spin 1/2), 4.10 eV for interstitial Se (2−), 2.07 eV for the Cd vacancy (−, spin 1/2), 2.25 eV for the Zn vacancy (−, spin 1/2), 2.39 eV for Zn on Se (−, spin 1/2), 2.45 eV for Cd on Se (−, spin 1/2) and 4.38 eV for interstitial Se (−, spin 1/2). Where a defect costs more at a greater charge, by these energies it never takes that charge with the Fermi level in the gap. Around the Cd vacancy (2−), its 4 nearest Se (at first 2.63 Å away) move about 0.25 Å inwards.", "Se on Cd (4+), Se on Cd (3+), Se on Zn (4+), Se on Zn (3+), Cd on Se (4+) and Cd on Se (3+) are left out, since each doesn't hold that charge here, and takes electrons from the valence band or from distant atoms. Cd on Se (4−), Cd on Se (3−) and Zn on Se (3−) are left out, since each doesn't hold that charge here, and gives electrons to the conduction band or to distant atoms. Whether a defect holds a charge was tested only in PBEsol or r²SCAN, so a state that is left out might be held with the Fermi level between r²SCAN's band edge and HSE06's. Both limits lie beyond r²SCAN's own band edges, so such a state could pin the Fermi level sooner. A hole or an electron in a wide orbital that is made of a band's own states is taken to move with that band's edge from r²SCAN to HSE06. The formation energies above include that change, which is 0.32 eV for the Cd vacancy (−, spin 1/2), 0.32 eV for the Zn vacancy (−, spin 1/2) and 0.41 eV for Zn on Se (4−).", "The remaining notes are on the crystal's structure and ground state.", "Learned potentials relaxed some other structures of this formula and put them higher, and DFT didn't calculate them, so one may still be lower."]}, "run_times": {"this_property": ["Our DFT code, r²SCAN single point (10 atoms, 49 k-points): 10 s on 4 vCPUs (AMD EPYC).", "Our DFT code, HSE06 single point with band energies (10 atoms, 49 k-points, bands at 1 k-point): 58 s on 16 vCPUs (AMD EPYC).", "Our DFT code, r²SCAN single point with band energies (10 atoms, 81 k-points, bands at 4 k-points): 14 s on 4 vCPUs (AMD EPYC).", "Our DFT code, r²SCAN DFPT Γ-point phonons, permittivity and Born charges with their ground state (10 atoms, 81 k-points, 200-point k-mesh for the density and further k-points of its own for the field's response): 99 s on 16 vCPUs (AMD EPYC).", "pydefect, finite-size charge corrections, 116 runs: 2 to 4 s each on 4 vCPUs, summing to 4.5 min.", "Its runs, timed or not, include those on the perfect crystal, and any on an element, but not those behind its hull of competing phases."]}}